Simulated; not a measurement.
{"step": "Al(CH3)2Cl2* → Al(CH3)Cl2* + CH3*", "face": "RhAl(110)", "about": "Part of a network of reactions for the thermal atomic layer deposition of RhAl on itself. The slab was cut from the crystal at rev-vdW-DF2's lattice (a = 2.990 Å), and is 6.4 Å thick, with its lowest 50% of atoms held and Al and Rh outermost. In rev-vdW-DF2 it had the lowest surface energy of 8 endings of 5 low-index faces that aren't polar, each in its smallest cell, at chemical potentials midway between those of the film's equilibria with its two neighbouring solids. In rev-vdW-DF2's tests of this slab with Cl, CO and an adatom, a finer k-mesh than the energies' moved an energy of adsorption by up to 0.04 eV (2.3%), a wider cell (where the site was the same) by 0.009 eV (0.5%), and more held layers by 0.06 eV (3.7%), where the percentages are of those energies' mean size.", "method": "Plane-wave PAW DFT in our DFT code. rev-vdW-DF2 made the structures and vibrations, from starts that learned potentials proposed, and r²SCAN+rVV10, optB88-vdW and RPBE are single points on those structures. optB88-vdW is close kin to rev-vdW-DF2, so their agreement shows little, and RPBE has no dispersion, so it binds large fragments too weakly. A star marks what is adsorbed. Each fragment is alone in its cell on a clean face, where a film that grows is crowded and rough. Energies are electronic, with no zero-point energy unless they say so. The slab is Al32Rh32, with its lowest 32 atoms held, in a cell of 1.01 nm² by 25 Å, with a dipole correction. Its k-mesh is 2×2 shifted for structures and 3×3 for energies, which are extrapolated from a Gaussian smearing of 0.2 eV. Each energy had a search for lower electronic states. rev-vdW-DF2's also tested for a magnet, and the other methods have spin only where it found one. Wavenumbers are with the slab held still, so by the reduced mass the stretch of a bond to one of its atoms is too low, by up to about half where that atom is much the lighter. Reactants and products are each at their lowest found, and apart, from runs that aren't among those timed here. Atoms count as bonded within 1.22 times the sum of their covalent radii plus 0.1 Å, and hollows of different stacking aren't told apart.", "search": "The learned potential PET-MAD began 18 scans and 40 guesses with the bonds half made, and refined the lowest, which it also tried at 24 other places. Another learned potential climbed from 32 copies of the lowest tops. DFT tried 1 of the lowest paths, and a lower one may exist. Moves between sites and conformers are taken to be faster than the step. One calculator jumped between all these structures, which is the likely cause of any warning on its trajectory's energy.", "known_errors": ["Against 15 barriers of small molecules on Ru, Rh, Ir and NiAl, derived from measurements (three are those of functionals that match molecular beams, one of them RPBE), the mean absolute error was 0.41 eV (46% of the mean size) in rev-vdW-DF2, 0.50 (55%) in r²SCAN+rVV10, 0.35 (39%) in optB88-vdW and 0.16 (18%) in RPBE. On average rev-vdW-DF2 put the 7 from the gas 0.56 eV (77%) too low, the 5 splittings on the surface 0.29 eV (31%) too low and the 3 recombinations 0.28 eV (22%) too high. In rev-vdW-DF2, 29 differences between them of over 0.2 eV (0.87 on average) were 58% off, and 86% had the right sign. So rev-vdW-DF2 missed our pass mark (0.2 eV and 25%, with differences under 50% off and 85% right in sign). RPBE met it. Trends between faces are barely tested. No measured case had a halogen, a precursor or a large ligand, or was on Mo or a silicide.", "In all 26 whole reactions that were checked against tabulated enthalpies (of metal halides, carbonyls and RuO₄), all four methods put the way from the gaseous precursor to the film too far uphill, by a mean 1.6 to 1.9 eV a molecule (47% to 57% of the mean size). Their spread doesn't show this error, and how it's shared among the steps is unknown.", "A random 162 steps were searched again on PET-MAD alone, about three times as hard and from another seed. In rev-vdW-DF2 its top was over 0.1 eV lower (about 14% of a typical barrier) in 24, and that much higher in 11. Only 10 of the lower ones were converged saddles that lead to the products, and those were at most 0.5 eV lower.", "As a test of the program alone, VASP made r²SCAN+rVV10 single points on the same structures for 1099 steps of smaller fragments without spin. Its barriers differed from our DFT code's by a mean 0.004 eV (0.6% of their mean size), and by at most 0.03."], "outcome": "The top is a saddle that was converged on DFT's forces, with a negative curvature along its mode. DFT relaxations from its two sides gave the structures before and after it. Those could stop at 0.05 eV/Å, so either may be a shelf and no true minimum. The Al–C distance is already 2.62 Å in the minimum before this saddle, which is past what counts as a bond. DFT also followed that first stretch, and its top lies 0.06 eV lower in rev-vdW-DF2, though that is no converged saddle.", "top_above_the_reactants_eV": {"rev-vdW-DF2": 0.13, "r²SCAN+rVV10": 0.02, "optB88-vdW": 0.29, "RPBE": 0.44, "range": "0.42 eV, 191% of their mean size (0.27 eV without RPBE)"}, "reaction_energy_eV": {"rev-vdW-DF2": -0.51, "r²SCAN+rVV10": -0.65, "optB88-vdW": -0.35, "RPBE": -0.24, "range": "0.41 eV, 94% of their mean size (0.30 eV without RPBE)", "signs": "agree"}, "rates": {"about": "By transition-state theory, at kT/h over the highest in free energy of the top and the two sides, with no tunnelling, diffusion or count of equivalent paths. Where two fragments meet, a constant is per site, and is to be multiplied by both coverages. The adsorbate's atoms vibrate harmonically on a rigid slab, with imaginary modes and those under 50 cm⁻¹ raised to that, which understates the entropy of what is loosely bound.", "°C": [200, 300, 400], "forward": {"rev-vdW-DF2_zero_point_change_to_the_top_eV": -0.01, "rev-vdW-DF2_prefactor_over_the_top_at_300_°C_per_s": "5.0e+11", "log10_rate_constant_per_s": {"rev-vdW-DF2": [10.4, 10.6, 10.8], "r²SCAN+rVV10": [11.5, 11.6, 11.6], "optB88-vdW": [8.7, 9.2, 9.6], "RPBE": [7.1, 7.9, 8.5], "range": [4.4, 3.7, 3.1], "range_without_RPBE": [2.8, 2.4, 2.0]}}, "backward": {"rev-vdW-DF2_zero_point_change_to_the_top_eV": 0.03, "rev-vdW-DF2_prefactor_over_the_top_at_300_°C_per_s": "2.3e+12", "log10_rate_constant_per_s": {"rev-vdW-DF2": [5.2, 6.4, 7.3], "r²SCAN+rVV10": [4.9, 6.2, 7.1], "optB88-vdW": [5.3, 6.5, 7.4], "RPBE": [4.8, 6.1, 7.0], "range": [0.5, 0.4, 0.4], "range_without_RPBE": [0.4, 0.3, 0.3]}}}, "in_rev-vdW-DF2": {"apart": {"Al(CH3)2Cl2*": "Cl to 1 Rh (×2)", "Al(CH3)Cl2*": "Al to 1 Al and 1 Rh; Cl to 1 Rh; Cl to 1 Al and 1 Rh", "CH3*": "C to 1 Al and 2 Rh"}, "along_the_path": {"before": {"eV_against_the_top_on_the_structures_mesh": -0.06, "parting_Al1–C6_Å": 2.62, "bonded": "Al to 1 Al and 2 Rh; C to 1 Al and 1 Rh; H to 1 Al; Cl to 1 Rh; Cl to 1 Al and 1 Rh"}, "top": {"eV_against_the_top_on_the_structures_mesh": 0.0, "parting_Al1–C6_Å": 3.1, "bonded": "Al to 1 Al and 2 Rh; C to 1 Al and 1 Rh; H to 1 Al; Cl to 1 Rh; Cl to 1 Al and 1 Rh"}, "after": {"eV_against_the_top_on_the_structures_mesh": -0.64, "parting_Al1–C6_Å": 4.17, "bonded": "Al to 1 Al and 2 Rh; C to 1 Rh; Cl to 1 Rh; Cl to 1 Al"}}, "at_the_top": {"bonds_to_the_slab_Å": {"Al1–Rh(s)": [2.6, 2.88], "Al1–Al(s)": [2.72], "C6–Al(s)": [2.22], "C6–Rh(s)": [2.35], "H9–Al(s)": [2.02], "Cl10–Rh(s)": [2.59], "Cl11–Al(s)": [2.54], "Cl11–Rh(s)": [2.67]}, "own_bonds_Å": {"Al1–C2": 1.96, "Al1–Cl10": 2.25, "Al1–Cl11": 2.51}, "bader_charge_e": -0.61, "bader_charges_e": {"Al1": 2.0, "C2": -0.69, "C6": -0.49, "Cl10": -0.72, "Cl11": -0.74}, "work_function_eV": {"clean": 5.05, "with_it": 4.8}, "d_band_centre_of_the_bonded_atoms_when_clean_eV": -1.61, "largest_move_of_a_slab_atom_Å": 0.27, "wavenumbers_cm-1": "122i 42 46 69 90 120 130 143 161 175 201 219 230 242 351 358 599 623 660 669 706 1178 1237 1338 1396 1403 1413 2753 2933 2941 3014 3016 3029", "structure_Å": "Al1 0.00 0.00 2.16; C2 -0.62 -0.58 3.93; H3 -1.58 -1.11 3.88; H4 0.10 -1.23 4.45; H5 -0.76 0.32 4.55; C6 -0.08 -3.09 1.84; H7 -1.09 -3.37 2.19; H8 0.36 -2.43 2.60; H9 0.54 -4.01 1.98; Cl10 1.96 1.06 2.48; Cl11 -1.50 2.02 2.09; Al(s) -1.08 0.92 -0.16; Rh(s) 1.54 0.94 -0.08; Rh(s) -0.22 -1.54 0.08; Al(s) 0.75 -3.95 -0.03; Rh(s) -1.96 3.36 -0.17"}}, "run_times": ["a search for a fragment's poses with the learned potential PET-MAD (75 atoms): 365 s on 16 vCPUs (AMD EPYC).", "a search for a step's saddles with the learned potential PET-MAD (75 atoms): 2,231 s on 16 vCPUs (Intel Xeon).", "rev-vdW-DF2 search for a saddle and its ends in our DFT code, with the learned potential PET-MAD choosing the steps, 2 runs (75 atoms): 223 to 297 s each on 16 vCPUs (AMD EPYC).", "rev-vdW-DF2 relaxation of a slab in our DFT code (64 atoms): 21 s on 16 vCPUs (AMD EPYC).", "rev-vdW-DF2 single point on a slab in our DFT code, with a search for lower electronic states, 3 runs (64 to 75 atoms): 12 to 265 s each on 16 vCPUs (AMD EPYC, Intel Xeon).", "r²SCAN+rVV10 single point on a slab in our DFT code, with a search for lower electronic states, 2 runs (64 to 75 atoms): 72 to 95 s each on 16 vCPUs (AMD EPYC).", "optB88-vdW single point on a slab in our DFT code, with a search for lower electronic states, 2 runs (64 to 75 atoms): 21 to 32 s each on 16 vCPUs (AMD EPYC).", "RPBE single point on a slab in our DFT code, with a search for lower electronic states, 2 runs (64 to 75 atoms): 18 to 44 s each on 16 vCPUs (AMD EPYC).", "searches for saddles and their ends with a learned potential, and not DFT (75 atoms): 28 s on one shared H100.", "rev-vdW-DF2 force constants of an adsorbate by finite differences in our DFT code, 2 runs (75 atoms): 394 to 426 s each on 16 vCPUs (AMD EPYC, Intel Xeon)."]}